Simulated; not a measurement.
{"material": "amorphous La₀.₈Sc₀.₂O₁.₅ on 4H-SiC", "family": "amorphous insulators on GaN and silicon carbide", "design": {"channel": "4H-SiC", "host": "La", "guest": "Sc", "share": 0.2, "nitrogen": 0}, "what": "one cell of amorphous La₀.₈Sc₀.₂O₁.₅", "formula": "La32Sc8O60", "method": "Quenched from the melt with the learned potential PET-MAD, which also gave the vibrations, and relaxed with its cell in r²SCAN (our DFT code). The gap with vibrations is from one snapshot, so its difference from the gap at rest is noisy. A gap is at Γ. It passes over one filled level for every 20 anions, and up to as many empty ones that are spread over fewer than ten atoms. The optical permittivity is from r²SCAN in VASP.", "check_against_measurements": {"summary": "Barriers for holes were compared with 18 photoemission values from three groups, mostly of simple oxides on GaN. A change of insulator within one group's values was 0.63 eV off, against 1.03 eV for predicting no change, but among the metal oxides alone it was hardly better than predicting no change. Barriers for electrons failed the same check (1.6 eV off, no better than no change), and oxynitrides, the interface's own dipole and the other properties are unchecked.", "properties": {"barrier for holes": {"bar": "missed, with an error in a change of 0.63 eV, where 0.5 was allowed and predicting no change gives 1.03", "least_change_taken_as_resolved": "0.65 eV"}}, "failed": {"barrier for electrons": "an error in a change of 1.63 eV, against a bar of 0.50 and 1.60 for predicting no change"}}, "caveats": ["The hybrid's gaps of these glasses can miss those of real films by about 2 eV either way. Silica's is 9.9 eV against a measured 8.9 (Afanas'ev and Stesmans, 2000), and MgO's barriers on GaN are 2.3 eV for holes and 0.1 for electrons, against a measured 1.2 and 2.8 (Supardan and colleagues, 2019)."], "caution": "Some of these results are doubtful; see the notes after them.", "quench_ps": 13.8, "partly_crystallised": false, "density_g_cm3": 5.762, "optical_permittivity_zz": 4.273, "gap_ev": {"r2scan": 3.969, "hse06": 5.018, "dielectric_dependent_pbe0": 5.615, "dielectric_dependent_pbe0_with_vibrations": 5.425}, "cations": {"La": {"anions_around": 6.312, "median_bond_angstrom": 2.458}, "Sc": {"anions_around": 5.375, "median_bond_angstrom": 2.096}}, "largest_force_left_ev_angstrom": 0.033, "structure_from_learned_potential": {"lattice_angstrom": [[11.816, 0.0, 0.0], [0.0, 11.816, 0.0], [0.0, 0.0, 11.816]], "sites_fractional": [["La", 0.1604, 0.86, 0.2851], ["La", 0.2077, 0.5366, 0.3682], ["La", 0.6884, 0.9883, 0.8423], ["La", 0.995, 0.716, 0.5234], ["La", 0.0118, 0.5381, 0.8699], ["O", 0.5186, 0.0167, 0.9445], ["O", 0.9672, 0.884, 0.652], ["La", 0.2145, 0.698, 0.0145], ["O", 0.8099, 0.6691, 0.204], ["O", 0.9551, 0.0181, 0.4465], ["O", 0.3923, 0.6682, 0.6508], ["O", 0.793, 0.1644, 0.9393], ["O", 0.466, 0.8965, 0.7077], ["La", 0.7544, 0.3499, 0.0304], ["O", 0.6128, 0.8022, 0.8982], ["O", 0.6216, 0.3773, 0.4433], ["O", 0.9045, 0.2323, 0.1778], ["O", 0.6826, 0.5287, 0.9451], ["La", 0.2978, 0.2552, 0.54], ["O", 0.0785, 0.0172, 0.1779], ["Sc", 0.5663, 0.0113, 0.5841], ["O", 0.644, 0.636, 0.4342], ["La", 0.0179, 0.3997, 0.5726], ["O", 0.5463, 0.1564, 0.2478], ["La", 0.0028, 0.8453, 0.841], ["O", 0.865, 0.6716, 0.8365], ["La", 0.7457, 0.5326, 0.7605], ["La", 0.0166, 0.1692, 0.3419], ["O", 0.0394, 0.5737, 0.6652], ["O", 0.1397, 0.7062, 0.8344], ["O", 0.9746, 0.5418, 0.4293], ["O", 0.379, 0.4314, 0.8078], ["O", 0.1105, 0.2167, 0.5156], ["Sc", 0.0159, 0.3496, 0.1285], ["O", 0.4078, 0.5447, 0.3842], ["La", 0.8002, 0.4872, 0.3357], ["La", 0.4998, 0.2719, 0.7801], ["Sc", 0.6601, 0.7718, 0.5482], ["O", 0.1872, 0.7203, 0.4603], ["O", 0.3774, 0.351, 0.1109], ["La", 0.729, 0.1772, 0.306], ["O", 0.1957, 0.5104, 0.9491], ["O", 0.6207, 0.8099, 0.1604], ["O", 0.8385, 0.9006, 0.9513], ["O", 0.8671, 0.2959, 0.429], ["La", 0.5214, 0.5225, 0.5498], ["La", 0.2306, 0.3157, 0.8967], ["La", 0.7604, 0.7178, 0.0102], ["O", 0.1415, 0.2426, 0.0685], ["O", 0.3733, 0.8494, 0.2441], ["La", 0.9102, 0.0517, 0.0668], ["O", 0.4275, 0.0871, 0.5234], ["O", 0.0604, 0.0537, 0.9137], ["La", 0.4082, 0.041, 0.3359], ["O", 0.3485, 0.2717, 0.3498], ["O", 0.8117, 0.8096, 0.4875], ["O", 0.6104, 0.3984, 0.6835], ["O", 0.3189, 0.1931, 0.7277], ["O", 0.8564, 0.3732, 0.7011], ["La", 0.793, 0.842, 0.2943], ["La", 0.4738, 0.5031, 0.9858], ["Sc", 0.5028, 0.7442, 0.7758], ["O", 0.4081, 0.6919, 0.9163], ["O", 0.2217, 0.9768, 0.4334], ["O", 0.3082, 0.1068, 0.1778], ["O", 0.8788, 0.1127, 0.6682], ["La", 0.5073, 0.707, 0.295], ["La", 0.332, 0.8355, 0.5513], ["La", 0.4792, 0.1684, 0.0633], ["Sc", 0.9846, 0.6478, 0.1909], ["O", 0.9832, 0.7807, 0.3095], ["O", 0.6106, 0.1298, 0.7042], ["O", 0.6928, 0.3621, 0.2125], ["O", 0.0048, 0.6992, 0.0319], ["O", 0.7006, 0.0748, 0.4853], ["O", 0.266, 0.9095, 0.9956], ["O", 0.2288, 0.446, 0.5522], ["O", 0.1637, 0.6549, 0.2108], ["O", 0.5088, 0.5638, 0.1622], ["La", 0.9474, 0.2183, 0.8199], ["La", 0.5017, 0.389, 0.279], ["La", 0.3329, 0.0067, 0.8147], ["Sc", 0.1911, 0.0625, 0.0494], ["O", 0.9425, 0.3719, 0.9658], ["O", 0.9326, 0.4842, 0.1834], ["O", 0.6211, 0.6592, 0.6749], ["O", 0.3185, 0.1472, 0.9519], ["O", 0.5342, 0.8612, 0.4696], ["O", 0.5653, 0.315, 0.9602], ["La", 0.472, 0.8516, 0.0421], ["La", 0.2447, 0.5646, 0.7224], ["O", 0.7959, 0.0194, 0.219], ["La", 0.0927, 0.029, 0.5899], ["Sc", 0.8329, 0.9753, 0.5672], ["La", 0.7342, 0.2589, 0.585], ["Sc", 0.2575, 0.271, 0.2005], ["O", 0.1229, 0.3487, 0.2735], ["O", 0.2174, 0.9167, 0.6853], ["O", 0.0911, 0.3542, 0.7667], ["O", 0.6962, 0.9088, 0.6555]]}, "structure_after_r2scan": {"lattice_angstrom": [[11.949, 0.126, -0.458], [0.126, 11.417, 0.077], [-0.458, 0.077, 12.196]], "sites_fractional": [["La", 0.1533, 0.8511, 0.2935], ["La", 0.2041, 0.5241, 0.3794], ["La", 0.6866, 0.9873, 0.8354], ["La", 0.0049, 0.7202, 0.5201], ["La", 0.0198, 0.5332, 0.8522], ["O", 0.5248, 0.024, 0.9283], ["O", 0.973, 0.8919, 0.6381], ["La", 0.214, 0.686, 0.0316], ["O", 0.7999, 0.6875, 0.1804], ["O", 0.9255, 0.0695, 0.4388], ["O", 0.3922, 0.6829, 0.6409], ["O", 0.7915, 0.1662, 0.9445], ["O", 0.4751, 0.9074, 0.7046], ["La", 0.758, 0.3529, 0.0481], ["O", 0.6216, 0.7963, 0.8944], ["O", 0.5363, 0.3314, 0.4845], ["O", 0.9219, 0.229, 0.1836], ["O", 0.6796, 0.5286, 0.9578], ["La", 0.3276, 0.2441, 0.5317], ["O", 0.094, 0.0125, 0.1723], ["Sc", 0.568, 0.0006, 0.5834], ["O", 0.6494, 0.626, 0.4181], ["La", 0.0013, 0.3909, 0.5772], ["O", 0.5716, 0.1653, 0.2514], ["La", 0.006, 0.8552, 0.8292], ["O", 0.8703, 0.6634, 0.8237], ["La", 0.731, 0.5212, 0.774], ["La", 0.0662, 0.1529, 0.3339], ["O", 0.0633, 0.5675, 0.6604], ["O", 0.1384, 0.7099, 0.8451], ["O", 0.9901, 0.534, 0.4315], ["O", 0.3803, 0.4273, 0.8302], ["O", 0.1235, 0.2421, 0.5054], ["Sc", 0.0225, 0.3523, 0.1259], ["O", 0.4025, 0.5369, 0.3652], ["La", 0.8074, 0.5035, 0.3336], ["La", 0.5017, 0.2639, 0.7942], ["Sc", 0.6725, 0.7568, 0.5405], ["O", 0.1839, 0.7176, 0.4626], ["O", 0.3934, 0.3483, 0.1206], ["La", 0.7651, 0.1726, 0.3191], ["O", 0.1996, 0.5029, 0.9532], ["O", 0.5592, 0.8714, 0.203], ["O", 0.8482, 0.9044, 0.9368], ["O", 0.8253, 0.336, 0.4495], ["La", 0.4894, 0.5193, 0.5527], ["La", 0.2311, 0.3065, 0.8913], ["La", 0.7894, 0.7137, 0.9882], ["O", 0.1451, 0.2399, 0.0613], ["O", 0.3469, 0.8497, 0.3338], ["La", 0.9159, 0.0456, 0.0691], ["O", 0.4165, 0.0546, 0.5094], ["O", 0.0643, 0.0428, 0.915], ["La", 0.4479, 0.0306, 0.3244], ["O", 0.3487, 0.2472, 0.3415], ["O", 0.814, 0.8132, 0.4797], ["O", 0.5973, 0.3965, 0.6972], ["O", 0.3266, 0.184, 0.7257], ["O", 0.8491, 0.3816, 0.7048], ["La", 0.7739, 0.843, 0.2903], ["La", 0.4713, 0.5032, 0.989], ["Sc", 0.5122, 0.7449, 0.759], ["O", 0.4121, 0.6829, 0.8745], ["O", 0.1639, 0.995, 0.4369], ["O", 0.3254, 0.0951, 0.1708], ["O", 0.8754, 0.1172, 0.6701], ["La", 0.4849, 0.7122, 0.3026], ["La", 0.3267, 0.8579, 0.5384], ["La", 0.4915, 0.1548, 0.0679], ["Sc", 0.9809, 0.6513, 0.1891], ["O", 0.972, 0.7779, 0.311], ["O", 0.606, 0.1302, 0.6965], ["O", 0.6955, 0.3755, 0.2285], ["O", 0.0021, 0.7001, 0.0353], ["O", 0.6878, 0.0757, 0.4818], ["O", 0.2819, 0.8922, 0.0053], ["O", 0.3026, 0.452, 0.5639], ["O", 0.1555, 0.6489, 0.2197], ["O", 0.4293, 0.657, 0.1141], ["La", 0.9346, 0.2179, 0.8298], ["La", 0.5074, 0.3639, 0.2995], ["La", 0.3367, 0.9978, 0.8139], ["Sc", 0.202, 0.0502, 0.0466], ["O", 0.9342, 0.3814, 0.9656], ["O", 0.9276, 0.4851, 0.1817], ["O", 0.6216, 0.6529, 0.6652], ["O", 0.3198, 0.1365, 0.9535], ["O", 0.5445, 0.85, 0.4739], ["O", 0.5685, 0.3092, 0.9749], ["La", 0.4814, 0.8313, 0.0257], ["La", 0.2649, 0.5854, 0.7352], ["O", 0.798, 0.0137, 0.2035], ["La", 0.0823, 0.0568, 0.598], ["Sc", 0.8292, 0.9809, 0.5611], ["La", 0.7118, 0.2631, 0.59], ["Sc", 0.2697, 0.2666, 0.1882], ["O", 0.1388, 0.3501, 0.2591], ["O", 0.2148, 0.9289, 0.6773], ["O", 0.0801, 0.3309, 0.7663], ["O", 0.7066, 0.9026, 0.6511]]}, "notes_on_the_results": {"known_limit": "Against 12 measured cases on GaN and SiC, ten of this method's conduction edges were within about 0.8 eV, as often high as low. MgO's was about 3 eV too low, and that of an oxide of Al and Ti 1.5 eV too high. So a change in the barrier for electrons between insulators was no better than predicting none. "}, "run_times": ["r²SCAN and HSE06 on the channel's crystal in our DFT code (8 atoms): 8 s on 16 vCPUs (Intel Xeon).", "melt, quench and vibrations of the glass with PET-MAD, 6 runs (100 atoms): 1,864 to 2,225 s each on 4 vCPUs (AMD EPYC).", "r²SCAN relaxation of the glass in our DFT code, 6 runs (100 atoms): 293 to 573 s each on 16 vCPUs (AMD EPYC, Intel Xeon).", "levels of the glass in our DFT code, once with HSE06 and twice with dielectric-dependent PBE0, 6 runs (100 atoms): 297 to 589 s each on 16 vCPUs (AMD EPYC, Intel Xeon).", "melt and quench of the insulator on the channel with PET-MAD, 10 runs (265 atoms): 746 to 1,531 s each on 16 vCPUs (AMD EPYC, Intel Xeon).", "r²SCAN relaxation of the stack in our DFT code, 10 runs (361 atoms): 221 to 709 s each on 16 vCPUs (AMD EPYC, Intel Xeon)."]}